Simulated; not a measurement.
{"formula": "Mg4NiPt5", "space_group": "P4/mmm", "property": "Bader charges", "method": {"name": "r²SCAN, with Bader's analysis of the density", "program": "our DFT code", "known_error": "In our tests on over 100 crystals, our DFT code's and VASP's mean charges of an element differed by 0.01 e in the median, and by about 0.3 e at most, in perchlorates, where our DFT code's match a calculation with all the electrons."}, "notes": ["Sites are numbered by element in the order of the structure's list, and are given only where an element's atoms differ by 0.05 e or more.", "A Bader charge is not an oxidation state: in a salt it's usually smaller, and in an alloy it also counts how the atoms share the space.", "Our own script averages the atoms' charges, and gives any maximum of the density on a bond between two like atoms of a non-metal or metalloid to those atoms.", "Electrons between the atoms, as in an electride, count as an atom's unless the density has a maximum there.", "The values leave out spin–orbit coupling.", "The remaining notes are on the crystal's structure and ground state.", "r²SCAN can give a metal moments that are too large, or that the real one lacks, and can choose the wrong order."], "caution": "The crystal's structure or ground state is in some doubt; see the notes after the results.", "values": {"mean_charges_e": {"Mg": 1.62, "Ni": 0.47, "Pt": -1.39}, "charges_of_unlike_sites_e": {"Pt1": -1.61, "Pt2": -1.06, "Pt3": -1.61}, "mean_basin_volumes_Å3": {"Mg": 5.1, "Ni": 9.9, "Pt": 23.9}}, "structure": {"cell": {"a": 2.925, "c": 17.526}, "sites": [["Mg", "2g", 0, 0, 0.1933], ["Mg", "2g", 0, 0, 0.3979], ["Ni", "1a", 0, 0, 0], ["Pt", "1d", 0.5, 0.5, 0.5], ["Pt", "2h", 0.5, 0.5, 0.0897], ["Pt", "2h", 0.5, 0.5, 0.2962]], "relaxed_in": "r²SCAN", "starting_structure": "a calculated one from the Alexandria database"}, "ground_state": {"method": "r²SCAN", "program": "our DFT code", "energy_above_hull_meV_per_atom": 34, "magnetic_order": "ferromagnetic", "kind_of_order_is_decided_in_this_method": false}, "notes_on_the_results": {"notes": ["The remaining notes are on the crystal's structure and ground state.", "The magnetic order is undecided, since the lowest states are too close to rank with confidence."]}, "run_times": {"this_property": ["Our DFT code, r²SCAN single point with Bader charges (10 atoms, 1,152 k-points, spin-polarised): 50 s on 16 vCPUs (AMD EPYC)."]}}